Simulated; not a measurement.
{"series": "Core levels after a step on hydroxylated monoclinic HfO₂(001), with 7.6 bridging OH per nm²: HfCl₄ loses one Cl after another, the first as it arrives from the gas", "what_changes": "the number of ligands already lost", "about": "These values are gathered from the members' own records, and the series may have further members that aren't given here. A pair of members is compared in the methods that have both. The methods disagree on it if two put it in opposite orders, each by more than any stated margin, and it's otherwise too close to tell if one is within that margin. Signs are counted likewise. A percentage is null where the mean size is within the margin. Agreement between methods doesn't show that they're right.", "quantities": [{"quantity": "Hf 4f7/2 binding energy from the clean face's vacuum level, in eV", "methods_and_checks": ["Plane-wave PAW DFT in VASP 6.6.1, as the difference of total energies with and without a core hole, corrected on a surface for the hole's periodic images. Each functional takes the same structure, which r²SCAN+rVV10 in our DFT code relaxed, mostly from a learned potential's proposal. Each element's binding energies are tied to one measured line, so the functionals' agreement on their size shows little, and it's their changes between members that test them. The runs have a frozen core, and on our test molecules r²SCAN's 2p shifts of Al, Si, P and S were on average 6 to 7% larger than all-electron PySCF's, by up to 0.6 eV, and some metals' were off by as large a share or more. A small shift whose initial- and final-state parts nearly cancel can be off by a larger one. A member with unlike atoms of an element gives the sort that its note names. Unless the quantity names an element, that atom can be of another element from one member to the next, as the one that binds comes first. Outside metals each face has its own zero, its vacuum level, so a change of binding energy between faces includes that of their potentials, and spectra wouldn't show it as it stands. Members can differ in their site and coverage, and their own records have the known errors."], "members": [{"member": "0", "note": "4f7/2 of Hf in Cl3Hf, bonded to 3 Cl, and to 3 O of the surface; its sort is unchecked against measurements", "r²SCAN": 21.94, "HSE06": 21.95, "PBEsol": 21.5}, {"member": "1", "note": "4f7/2 of Hf in Cl2Hf, bonded to 2 Cl, and to 3 O of the surface; its sort is unchecked against measurements", "r²SCAN": 21.64, "HSE06": 21.65, "PBEsol": 21.26}, {"member": "2", "note": "4f7/2 of Hf in ClHf, bonded to Cl, and to 4 O of the surface; its sort is unchecked against measurements", "r²SCAN": 21.05, "HSE06": 21.04, "PBEsol": 20.71}], "agreement": {"margin": 0.1, "all methods": {"on_each_member's_sign": {"agree": 3, "disagree": 0}, "on_each_pair's_order": {"agree": 3, "disagree": 0}}, "HSE06 against r²SCAN": {"on_each_member's_sign": {"agree": 3, "disagree": 0}, "on_each_pair's_order": {"agree": 3, "disagree": 0}, "mean_difference": 0.00333, "mean_absolute_difference_as_percent_of_the_mean_size": 0.0, "mean_absolute_difference_in_changes_between_members_as_percent_of_their_mean_size": 2.2}, "PBEsol against r²SCAN": {"on_each_member's_sign": {"agree": 3, "disagree": 0}, "on_each_pair's_order": {"agree": 3, "disagree": 0}, "mean_difference": -0.387, "mean_absolute_difference_as_percent_of_the_mean_size": 1.8, "mean_absolute_difference_in_changes_between_members_as_percent_of_their_mean_size": 11.2}}}, {"quantity": "Cl 2p3/2 binding energy from the clean face's vacuum level, in eV", "methods_and_checks": ["Plane-wave PAW DFT in VASP 6.6.1, as the difference of total energies with and without a core hole, corrected on a surface for the hole's periodic images. Each functional takes the same structure, which r²SCAN+rVV10 in our DFT code relaxed, mostly from a learned potential's proposal. Each element's binding energies are tied to one measured line, so the functionals' agreement on their size shows little, and it's their changes between members that test them. The runs have a frozen core, and on our test molecules r²SCAN's 2p shifts of Al, Si, P and S were on average 6 to 7% larger than all-electron PySCF's, by up to 0.6 eV, and some metals' were off by as large a share or more. A small shift whose initial- and final-state parts nearly cancel can be off by a larger one. A member with unlike atoms of an element gives the sort that its note names. Unless the quantity names an element, that atom can be of another element from one member to the next, as the one that binds comes first. Outside metals each face has its own zero, its vacuum level, so a change of binding energy between faces includes that of their potentials, and spectra wouldn't show it as it stands. Members can differ in their site and coverage, and their own records have the known errors."], "members": [{"member": "0", "note": "2p3/2 of Cl in Cl3Hf, bonded to Hf, and to Hf of the surface; its sort is unchecked against measurements", "r²SCAN": 204.18, "HSE06": 204.21, "PBEsol": 204.17}, {"member": "1", "note": "2p3/2 of Cl in Cl2Hf, bonded to Hf, and to Hf of the surface; its sort is unchecked against measurements", "r²SCAN": 204.08, "HSE06": 204.13, "PBEsol": 204.06}, {"member": "2", "note": "2p3/2 of Cl in ClHf, bonded to Hf; its sort is unchecked against measurements", "r²SCAN": 203.57, "HSE06": 203.62, "PBEsol": 203.56}], "agreement": {"margin": 0.1, "all methods": {"on_each_member's_sign": {"agree": 3, "disagree": 0}, "on_each_pair's_order": {"agree": 2, "disagree": 0, "too_close_to_tell": 1}}, "HSE06 against r²SCAN": {"on_each_member's_sign": {"agree": 3, "disagree": 0}, "on_each_pair's_order": {"agree": 2, "disagree": 0, "too_close_to_tell": 1}, "mean_difference": 0.0433, "mean_absolute_difference_as_percent_of_the_mean_size": 0.0, "mean_absolute_difference_in_changes_between_members_as_percent_of_their_mean_size": 3.3}, "PBEsol against r²SCAN": {"on_each_member's_sign": {"agree": 3, "disagree": 0}, "on_each_pair's_order": {"agree": 2, "disagree": 0, "too_close_to_tell": 1}, "mean_difference": -0.0133, "mean_absolute_difference_as_percent_of_the_mean_size": 0.0, "mean_absolute_difference_in_changes_between_members_as_percent_of_their_mean_size": 1.6}}}, {"quantity": "shift from the substrate's own line, of a surface atom that the species has changed, in eV", "methods_and_checks": ["Plane-wave PAW DFT in VASP 6.6.1, as the difference of total energies with and without a core hole, corrected on a surface for the hole's periodic images. Each functional takes the same structure, which r²SCAN+rVV10 in our DFT code relaxed, mostly from a learned potential's proposal. Each element's binding energies are tied to one measured line, so the functionals' agreement on their size shows little, and it's their changes between members that test them. The runs have a frozen core, and on our test molecules r²SCAN's 2p shifts of Al, Si, P and S were on average 6 to 7% larger than all-electron PySCF's, by up to 0.6 eV, and some metals' were off by as large a share or more. A small shift whose initial- and final-state parts nearly cancel can be off by a larger one. A member with unlike atoms of an element gives the sort that its note names. Unless the quantity names an element, that atom can be of another element from one member to the next, as the one that binds comes first. Outside metals each face has its own zero, its vacuum level, so a change of binding energy between faces includes that of their potentials, and spectra wouldn't show it as it stands. Members can differ in their site and coverage, and their own records have the known errors."], "members": [{"member": "0", "note": "1s of surface O bonded to 2 Hf, and to Hf of the species; the mean of 1 at -0.28 and 1 at 0.18 in r²SCAN; its sort is unchecked against measurements", "r²SCAN": -0.05, "HSE06": -0.04, "PBEsol": -0.06}, {"member": "1", "note": "4f7/2 of surface Hf bonded to 6 O, and to Cl of the species; its sort is unchecked against measurements", "r²SCAN": 0.46, "HSE06": 0.49, "PBEsol": 0.42}, {"member": "2", "note": "1s of surface O bonded to Hf, and to Hf of the species; its sort is unchecked against measurements", "r²SCAN": -0.88, "HSE06": -0.88, "PBEsol": -0.83}], "agreement": {"margin": 0.1, "all methods": {"on_each_member's_sign": {"agree": 2, "disagree": 0, "too_close_to_tell": 1}, "on_each_pair's_order": {"agree": 3, "disagree": 0}}, "HSE06 against r²SCAN": {"on_each_member's_sign": {"agree": 2, "disagree": 0, "too_close_to_tell": 1}, "on_each_pair's_order": {"agree": 3, "disagree": 0}, "mean_difference": 0.0133, "mean_absolute_difference_as_percent_of_the_mean_size": 2.9, "mean_absolute_difference_in_changes_between_members_as_percent_of_their_mean_size": 2.2}, "PBEsol against r²SCAN": {"on_each_member's_sign": {"agree": 2, "disagree": 0, "too_close_to_tell": 1}, "on_each_pair's_order": {"agree": 3, "disagree": 0}, "mean_difference": 0.0, "mean_absolute_difference_as_percent_of_the_mean_size": 7.2, "mean_absolute_difference_in_changes_between_members_as_percent_of_their_mean_size": 6.7}}}]}